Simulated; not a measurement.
{"material": "amorphous Ca₀.₈Si₀.₂O₁.₂ on Si", "family": "amorphous insulators on silicon, germanium and other cubic channels", "design": {"channel": "Si", "host": "Ca", "guest": "Si", "share": 0.2, "nitrogen": 0}, "what": "one periodic stack of amorphous Ca₀.₈Si₀.₂O₁.₂ and Si(001), with two interfaces", "formula": "Ca44O82Si99", "method": "A stack is periodic, with two abrupt interfaces on Si(001), and has no native oxide, interlayer, hydrogen or fixed charge. The insulator has just enough extra anions to take the electrons of the faces' cut bonds. The insulator was melted and quenched between the faces by the learned potential PET-MAD, with every mass set to 25 u, under restraints that keep the channel whole, its back bonds free of anions, the anions apart and the film unpolarised. Then r²SCAN relaxed it for up to about eight steps at one k-point, with the channel's inner planes held, and lined up the two sides by the potentials at their atoms. The insulator's edges are medians over 6 cells of the glass alone, which PET-MAD quenched and r²SCAN relaxed. They are from PBE0 with 1/ε∞ of exact exchange, in one snapshot of PET-MAD's zero-point and 300 K vibrations. The channel's edges are HSE06's at r²SCAN's lattice, with the valence edge raised as spin–orbit coupling raises r²SCAN's. The code is our DFT code, but for the channel's lattice and spin–orbit shift and the glass's ε∞, which are VASP's.", "check_against_measurements": {"summary": "This method failed its check, against internal photoemission from one group on 12 channels and photoemission from seven groups on silicon. Between channels, a change in the insulator's conduction edge over the channel's valence edge was 0.68 eV off (root mean square), where 0.5 was allowed and predicting no change gives 0.70. A change of insulator was 0.69 eV off for electrons, against 0.64, and 0.87 for holes, against 0.92. Without silica, both were about twice as far off as predicting no change. Against internal photoemission, the conduction edges of insulators other than silica lay 0.5 eV too low on silicon, on average, and 0.5 eV too high on germanium. Barriers for holes were 0.7 eV too high on average, and Al₂O₃'s and HfO₂'s on silicon 0.9 to 2.3 eV too high. Nine of the alloy channels weren't compared, SiGe among them. The channel's gap, which the barrier for electrons subtracts, is unchecked, as are the density, the permittivity and the bonds.", "properties": {}}, "caveats": ["The potential feels no long-range field, and it sets where the ions near the interface end up, and so the interface's dipole. Melting eight pairs again in r²SCAN moved their mean barriers by up to 0.7 eV, and the standard errors leave that out.", "A stack has a gap if r²SCAN gives it over 0.3 eV at its one k-point. The others are averaged in, and the mean is unsound if they are the majority.", "By our own rule, a cell is partly crystallised if its cations' strongest Bragg peak is over half a perfect crystal's. Glassy ones have 0.15 to 0.4 of it, and some lie between.", "The hybrid's gaps of these glasses can miss those of real films by about 2 eV either way. Silica's is 9.9 eV against a measured 8.9 (Afanas'ev and Stesmans, 2000)."], "this_stack": {"electron_barrier_ev": 1.91, "hole_barrier_ev": 2.89, "r2scan_gap_at_one_k_point_ev": 1.181}, "mean_of_all_stacks": {"electron_barrier_ev": 1.657, "hole_barrier_ev": 3.139, "percent_with_a_gap": 90.0}, "partly_crystallised": false, "strongest_bragg_peak_of_the_cations": 0.188, "mean_atom_of_the_channel_faces": {"bonds_to_insulator_anions": 2.0, "bonds_to_insulator_cations": 0.0, "bonds_along_the_face": 0.0, "share_with_under_four_bonds": 0.0}, "largest_force_left_ev_angstrom": 0.281, "quench_ps": 13.8, "structure_from_learned_potential": {"lattice_angstrom": [[10.88, 0.0, 0.0], [0.0, 10.88, 0.0], [0.0, 0.0, 33.497]], "sites_fractional": [["Si", 0.0462, 0.025, 0.4084], ["Si", 0.2355, 0.2452, 0.4041], ["Si", 0.9787, 0.472, 0.4069], ["Si", 0.2736, 0.7734, 0.4078], ["Si", 0.4814, 0.9833, 0.4075], ["Si", 0.7764, 0.2581, 0.4111], ["Si", 0.5291, 0.5168, 0.4082], ["Si", 0.732, 0.7275, 0.4039], ["Si", 0.1199, 0.3745, 0.3636], ["Si", 0.3788, 0.1289, 0.3666], ["Si", 0.1329, 0.8757, 0.3656], ["Si", 0.3803, 0.6247, 0.3683], ["Si", 0.6343, 0.3699, 0.3684], ["Si", 0.8838, 0.1209, 0.3694], ["Si", 0.6215, 0.8729, 0.3661], ["Si", 0.8747, 0.6178, 0.3652], ["Si", 0.9979, 0.2461, 0.3245], ["Si", 0.2541, 0.0037, 0.3247], ["Si", 0.0003, 0.75, 0.3261], ["Si", 0.2513, 0.5023, 0.3262], ["Si", 0.5039, 0.2527, 0.3261], ["Si", 0.7524, 0.9998, 0.3272], ["Si", 0.4985, 0.7492, 0.3248], ["Si", 0.7487, 0.497, 0.3246], ["Si", 0.125, 0.125, 0.2842], ["Si", 0.375, 0.375, 0.2842], ["Si", 0.125, 0.625, 0.2842], ["Si", 0.375, 0.875, 0.2842], ["Si", 0.625, 0.125, 0.2842], ["Si", 0.875, 0.375, 0.2842], ["Si", 0.625, 0.625, 0.2842], ["Si", 0.875, 0.875, 0.2842], ["Si", 0.0, 0.0, 0.2436], ["Si", 0.25, 0.25, 0.2436], ["Si", 0.0, 0.5, 0.2436], ["Si", 0.25, 0.75, 0.2436], ["Si", 0.5, 0.0, 0.2436], ["Si", 0.75, 0.25, 0.2436], ["Si", 0.5, 0.5, 0.2436], ["Si", 0.75, 0.75, 0.2436], ["Si", 0.125, 0.375, 0.203], ["Si", 0.375, 0.125, 0.203], ["Si", 0.125, 0.875, 0.203], ["Si", 0.375, 0.625, 0.203], ["Si", 0.625, 0.375, 0.203], ["Si", 0.875, 0.125, 0.203], ["Si", 0.625, 0.875, 0.203], ["Si", 0.875, 0.625, 0.203], ["Si", 0.0, 0.25, 0.1624], ["Si", 0.25, 0.0, 0.1624], ["Si", 0.0, 0.75, 0.1624], ["Si", 0.25, 0.5, 0.1624], ["Si", 0.5, 0.25, 0.1624], ["Si", 0.75, 0.0, 0.1624], ["Si", 0.5, 0.75, 0.1624], ["Si", 0.75, 0.5, 0.1624], ["Si", 0.125, 0.125, 0.1218], ["Si", 0.375, 0.375, 0.1218], ["Si", 0.125, 0.625, 0.1218], ["Si", 0.375, 0.875, 0.1218], ["Si", 0.625, 0.125, 0.1218], ["Si", 0.875, 0.375, 0.1218], ["Si", 0.625, 0.625, 0.1218], ["Si", 0.875, 0.875, 0.1218], ["Si", 0.0015, 0.9989, 0.0804], ["Si", 0.2524, 0.2504, 0.079], ["Si", 0.0045, 0.4968, 0.081], ["Si", 0.2518, 0.7494, 0.0822], ["Si", 0.5001, 0.001, 0.0799], ["Si", 0.7526, 0.2492, 0.0822], ["Si", 0.5011, 0.4999, 0.0799], ["Si", 0.7515, 0.7498, 0.0802], ["Si", 0.1291, 0.3763, 0.0374], ["Si", 0.3793, 0.129, 0.0369], ["Si", 0.1349, 0.8782, 0.041], ["Si", 0.3758, 0.6291, 0.0401], ["Si", 0.6362, 0.3776, 0.0406], ["Si", 0.8754, 0.1254, 0.0407], ["Si", 0.6276, 0.8746, 0.0391], ["Si", 0.8842, 0.6272, 0.041], ["Si", 0.9848, 0.2607, 0.9993], ["Si", 0.2726, 0.9801, 0.9971], ["Si", 0.0271, 0.7374, 0.0021], ["Si", 0.2342, 0.5278, 0.9978], ["Si", 0.5327, 0.2373, 0.9996], ["Si", 0.7348, 0.0191, 0.9995], ["Si", 0.4839, 0.7692, 0.9988], ["Si", 0.7841, 0.4838, 0.0005], ["O", 0.9891, 0.5791, 0.7938], ["O", 0.3695, 0.1436, 0.5135], ["Ca", 0.1154, 0.5652, 0.9133], ["O", 0.1404, 0.5182, 0.6955], ["Ca", 0.1899, 0.2354, 0.4996], ["Ca", 0.083, 0.0811, 0.7911], ["O", 0.2764, 0.3172, 0.4439], ["O", 0.6059, 0.001, 0.8638], ["O", 0.7995, 0.7922, 0.4412], ["O", 0.567, 0.7387, 0.592], ["Ca", 0.5319, 0.2544, 0.4795], ["Ca", 0.7442, 0.1109, 0.8343], ["Ca", 0.3424, 0.5687, 0.7002], ["O", 0.0986, 0.8346, 0.6922], ["O", 0.9047, 0.5447, 0.9008], ["Ca", 0.0025, 0.4202, 0.8342], ["O", 0.5377, 0.6022, 0.7254], ["Ca", 0.6199, 0.7852, 0.8457], ["Ca", 0.2845, 0.6352, 0.5712], ["Ca", 0.0791, 0.6802, 0.7426], ["O", 0.1617, 0.6708, 0.8598], ["Ca", 0.6295, 0.4158, 0.8457], ["O", 0.0049, 0.2795, 0.7877], ["Ca", 0.7302, 0.9724, 0.6439], ["Ca", 0.9121, 0.3331, 0.917], ["Ca", 0.2679, 0.854, 0.8226], ["O", 0.6323, 0.1245, 0.9838], ["Ca", 0.6191, 0.5552, 0.4979], ["O", 0.8008, 0.7046, 0.8175], ["O", 0.458, 0.6378, 0.5293], ["O", 0.7792, 0.7503, 0.6255], ["O", 0.5921, 0.8441, 0.5161], ["Si", 0.8926, 0.2087, 0.6623], ["Ca", 0.6036, 0.9819, 0.7509], ["O", 0.0443, 0.5384, 0.444], ["O", 0.3716, 0.8831, 0.4214], ["Si", 0.1236, 0.9153, 0.5767], ["O", 0.5677, 0.7949, 0.7769], ["Ca", 0.7736, 0.4062, 0.5675], ["O", 0.9738, 0.3843, 0.5561], ["O", 0.0198, 0.1998, 0.9574], ["O", 0.1229, 0.6301, 0.9845], ["O", 0.1433, 0.9407, 0.5264], ["Ca", 0.1127, 0.0343, 0.6674], ["O", 0.9063, 0.8888, 0.5106], ["O", 0.6694, 0.5258, 0.6271], ["Ca", 0.3142, 0.3078, 0.914], ["Ca", 0.6546, 0.3287, 0.6578], ["Ca", 0.3522, 0.1391, 0.579], ["O", 0.8042, 0.2248, 0.6213], ["Si", 0.1184, 0.4118, 0.5624], ["O", 0.7355, 0.5432, 0.9581], ["Si", 0.4862, 0.6778, 0.7658], ["Ca", 0.1104, 0.0694, 0.9043], ["Ca", 0.3939, 0.8605, 0.6274], ["O", 0.7923, 0.9665, 0.9574], ["Ca", 0.9923, 0.7672, 0.8379], ["O", 0.8952, 0.0643, 0.6758], ["Ca", 0.4105, 0.9181, 0.914], ["O", 0.9888, 0.9713, 0.5886], ["O", 0.8824, 0.3742, 0.9861], ["O", 0.1799, 0.2737, 0.5725], ["Ca", 0.7066, 0.6886, 0.6954], ["O", 0.7544, 0.6193, 0.5586], ["O", 0.9461, 0.9305, 0.8944], ["O", 0.4413, 0.4288, 0.8801], ["O", 0.0877, 0.8628, 0.7811], ["O", 0.1943, 0.4644, 0.524], ["Ca", 0.3563, 0.5943, 0.8512], ["O", 0.1049, 0.3653, 0.8899], ["O", 0.6344, 0.6226, 0.4224], ["O", 0.811, 0.0525, 0.7735], ["O", 0.5001, 0.3088, 0.959], ["O", 0.6401, 0.3713, 0.5217], ["O", 0.5264, 0.0412, 0.6221], ["O", 0.4803, 0.468, 0.451], ["O", 0.3703, 0.0091, 0.6815], ["O", 0.6577, 0.5807, 0.8868], ["Ca", 0.8938, 0.9137, 0.7312], ["O", 0.7867, 0.7578, 0.9159], ["O", 0.8282, 0.2998, 0.6947], ["Ca", 0.5318, 0.4115, 0.7613], ["O", 0.4172, 0.788, 0.8633], ["O", 0.7557, 0.2712, 0.8792], ["O", 0.3917, 0.0105, 0.7752], ["O", 0.3194, 0.6745, 0.6397], ["O", 0.0345, 0.2375, 0.6489], ["O", 0.5983, 0.2462, 0.7986], ["O", 0.556, 0.169, 0.6921], ["Ca", 0.2017, 0.3558, 0.6451], ["Si", 0.6906, 0.6521, 0.6017], ["Ca", 0.1267, 0.3435, 0.7367], ["O", 0.1104, 0.7665, 0.5814], ["Ca", 0.2608, 0.5203, 0.4636], ["O", 0.0337, 0.9575, 0.4529], ["O", 0.2879, 0.4895, 0.9547], ["O", 0.5286, 0.0268, 0.4508], ["Ca", 0.8135, 0.265, 0.7616], ["O", 0.2162, 0.7265, 0.4495], ["O", 0.7027, 0.8876, 0.7005], ["Ca", 0.5115, 0.5172, 0.9365], ["O", 0.973, 0.8019, 0.9619], ["O", 0.0023, 0.1288, 0.5107], ["O", 0.4935, 0.573, 0.8014], ["Si", 0.016, 0.9862, 0.5021], ["Si", 0.842, 0.6075, 0.783], ["Si", 0.7757, 0.6074, 0.9135], ["O", 0.1651, 0.1277, 0.7285], ["Ca", 0.3776, 0.9479, 0.4952], ["Ca", 0.6006, 0.1634, 0.913], ["Ca", 0.982, 0.1816, 0.578], ["Ca", 0.8979, 0.7818, 0.5685], ["Si", 0.5069, 0.7685, 0.5467], ["O", 0.8769, 0.369, 0.4219], ["O", 0.3394, 0.7115, 0.7555], ["O", 0.3449, 0.3757, 0.7333], ["Si", 0.8762, 0.869, 0.9312], ["O", 0.5181, 0.718, 0.956], ["O", 0.1471, 0.5003, 0.6005], ["O", 0.3889, 0.8844, 0.9889], ["O", 0.3843, 0.8473, 0.5576], ["O", 0.2244, 0.9848, 0.6039], ["Ca", 0.1163, 0.6722, 0.6476], ["O", 0.2256, 0.0012, 0.9528], ["O", 0.7194, 0.1875, 0.4484], ["Si", 0.4595, 0.1109, 0.6594], ["O", 0.3762, 0.2259, 0.6419], ["O", 0.7646, 0.4769, 0.783], ["O", 0.1422, 0.135, 0.4214], ["O", 0.8578, 0.6791, 0.7393], ["Ca", 0.4306, 0.1009, 0.8348], ["Ca", 0.2632, 0.9053, 0.7328], ["Ca", 0.0006, 0.7389, 0.455], ["O", 0.2006, 0.0354, 0.8458], ["Ca", 0.3655, 0.1709, 0.7345], ["Ca", 0.717, 0.9562, 0.4754], ["O", 0.4058, 0.1275, 0.9008]]}, "structure_after_r2scan": {"lattice_angstrom": [[10.88, 0.0, 0.0], [0.0, 10.88, 0.0], [0.0, 0.0, 33.497]], "sites_fractional": [["Si", 0.0369, 0.0263, 0.4082], ["Si", 0.231, 0.2432, 0.4047], ["Si", 0.9765, 0.4713, 0.4063], ["Si", 0.2695, 0.7723, 0.4066], ["Si", 0.4771, 0.9839, 0.407], ["Si", 0.7684, 0.265, 0.4104], ["Si", 0.524, 0.5153, 0.4062], ["Si", 0.7295, 0.7223, 0.4039], ["Si", 0.1176, 0.3726, 0.3637], ["Si", 0.3761, 0.1299, 0.3668], ["Si", 0.1271, 0.8767, 0.3658], ["Si", 0.3763, 0.6242, 0.3675], ["Si", 0.6309, 0.3719, 0.3667], ["Si", 0.878, 0.1241, 0.3699], ["Si", 0.6215, 0.8733, 0.367], ["Si", 0.8732, 0.6171, 0.3647], ["Si", 0.9962, 0.2448, 0.3244], ["Si", 0.2524, 0.003, 0.3249], ["Si", 0.9986, 0.7494, 0.3257], ["Si", 0.2491, 0.5003, 0.3258], ["Si", 0.502, 0.2518, 0.3255], ["Si", 0.7516, 0.9997, 0.3271], ["Si", 0.4984, 0.7494, 0.325], ["Si", 0.7478, 0.4969, 0.3238], ["Si", 0.125, 0.125, 0.2842], ["Si", 0.375, 0.375, 0.2842], ["Si", 0.125, 0.625, 0.2842], ["Si", 0.375, 0.875, 0.2842], ["Si", 0.625, 0.125, 0.2842], ["Si", 0.875, 0.375, 0.2842], ["Si", 0.625, 0.625, 0.2842], ["Si", 0.875, 0.875, 0.2842], ["Si", 0.0, 0.0, 0.2436], ["Si", 0.25, 0.25, 0.2436], ["Si", 0.0, 0.5, 0.2436], ["Si", 0.25, 0.75, 0.2436], ["Si", 0.5, 0.0, 0.2436], ["Si", 0.75, 0.25, 0.2436], ["Si", 0.5, 0.5, 0.2436], ["Si", 0.75, 0.75, 0.2436], ["Si", 0.125, 0.375, 0.203], ["Si", 0.375, 0.125, 0.203], ["Si", 0.125, 0.875, 0.203], ["Si", 0.375, 0.625, 0.203], ["Si", 0.625, 0.375, 0.203], ["Si", 0.875, 0.125, 0.203], ["Si", 0.625, 0.875, 0.203], ["Si", 0.875, 0.625, 0.203], ["Si", 0.0, 0.25, 0.1624], ["Si", 0.25, 0.0, 0.1624], ["Si", 0.0, 0.75, 0.1624], ["Si", 0.25, 0.5, 0.1624], ["Si", 0.5, 0.25, 0.1624], ["Si", 0.75, 0.0, 0.1624], ["Si", 0.5, 0.75, 0.1624], ["Si", 0.75, 0.5, 0.1624], ["Si", 0.125, 0.125, 0.1218], ["Si", 0.375, 0.375, 0.1218], ["Si", 0.125, 0.625, 0.1218], ["Si", 0.375, 0.875, 0.1218], ["Si", 0.625, 0.125, 0.1218], ["Si", 0.875, 0.375, 0.1218], ["Si", 0.625, 0.625, 0.1218], ["Si", 0.875, 0.875, 0.1218], ["Si", 0.9972, 0.003, 0.0804], ["Si", 0.2492, 0.2523, 0.0792], ["Si", 0.0029, 0.4972, 0.0807], ["Si", 0.25, 0.7492, 0.0826], ["Si", 0.499, 0.9999, 0.0801], ["Si", 0.7525, 0.25, 0.0818], ["Si", 0.5, 0.4998, 0.08], ["Si", 0.7493, 0.7512, 0.0805], ["Si", 0.126, 0.3774, 0.0362], ["Si", 0.3715, 0.1247, 0.0384], ["Si", 0.1265, 0.8756, 0.0428], ["Si", 0.3731, 0.6282, 0.0404], ["Si", 0.6307, 0.374, 0.0406], ["Si", 0.8739, 0.13, 0.0384], ["Si", 0.6263, 0.8747, 0.0385], ["Si", 0.8756, 0.6234, 0.0414], ["Si", 0.9818, 0.2677, 0.9956], ["Si", 0.2651, 0.972, 0.9995], ["Si", 0.0169, 0.7364, 0.0041], ["Si", 0.2282, 0.5333, 0.9976], ["Si", 0.5218, 0.2321, 0.0012], ["Si", 0.727, 0.0254, 0.999], ["Si", 0.4797, 0.7684, 0.9993], ["Si", 0.7756, 0.4805, 0.0001], ["O", 0.9453, 0.5998, 0.7959], ["O", 0.3423, 0.1351, 0.5121], ["Ca", 0.0839, 0.5858, 0.9142], ["O", 0.1068, 0.5179, 0.6951], ["Ca", 0.1695, 0.2367, 0.4976], ["Ca", 0.044, 0.0939, 0.7904], ["O", 0.2714, 0.3162, 0.4445], ["O", 0.5549, 0.0147, 0.8663], ["O", 0.7963, 0.779, 0.4429], ["O", 0.5232, 0.7181, 0.5884], ["Ca", 0.5134, 0.2511, 0.4783], ["Ca", 0.7015, 0.1198, 0.8342], ["Ca", 0.3099, 0.5753, 0.6991], ["O", 0.0671, 0.8317, 0.6888], ["O", 0.8785, 0.5552, 0.9024], ["Ca", 0.0602, 0.4609, 0.8256], ["O", 0.4991, 0.6306, 0.728], ["Ca", 0.5819, 0.803, 0.8464], ["Ca", 0.2484, 0.6292, 0.5688], ["Ca", 0.042, 0.6859, 0.7406], ["O", 0.1403, 0.6573, 0.854], ["Ca", 0.6205, 0.4257, 0.8466], ["O", 0.0001, 0.3094, 0.7839], ["Ca", 0.6912, 0.9808, 0.6464], ["Ca", 0.8992, 0.3397, 0.9097], ["Ca", 0.2291, 0.8311, 0.8219], ["O", 0.6202, 0.1247, 0.9824], ["Ca", 0.5986, 0.5508, 0.4974], ["O", 0.7612, 0.7378, 0.8146], ["O", 0.4187, 0.624, 0.5234], ["O", 0.7303, 0.7637, 0.6242], ["O", 0.5666, 0.8207, 0.5133], ["Si", 0.8617, 0.216, 0.6622], ["Ca", 0.5242, 0.9815, 0.7404], ["O", 0.0454, 0.5372, 0.4431], ["O", 0.3674, 0.8824, 0.4194], ["Si", 0.092, 0.9082, 0.5755], ["O", 0.5026, 0.8182, 0.7821], ["Ca", 0.7439, 0.4035, 0.5692], ["O", 0.9447, 0.3808, 0.5551], ["O", 0.0249, 0.2151, 0.9529], ["O", 0.1152, 0.6331, 0.9862], ["O", 0.1104, 0.9344, 0.5259], ["Ca", 0.0638, 0.0229, 0.6615], ["O", 0.8705, 0.9073, 0.512], ["O", 0.6395, 0.5327, 0.6314], ["Ca", 0.2721, 0.3193, 0.9172], ["Ca", 0.6249, 0.3378, 0.6634], ["Ca", 0.3215, 0.1261, 0.5771], ["O", 0.7703, 0.2421, 0.6232], ["Si", 0.0893, 0.4075, 0.5611], ["O", 0.714, 0.5434, 0.9598], ["Si", 0.4344, 0.6948, 0.7676], ["Ca", 0.112, 0.0583, 0.9051], ["Ca", 0.364, 0.8472, 0.6246], ["O", 0.7936, 0.9734, 0.9585], ["Ca", 0.9564, 0.7821, 0.8367], ["O", 0.8584, 0.0708, 0.6739], ["Ca", 0.4004, 0.9248, 0.917], ["O", 0.9629, 0.9725, 0.5901], ["O", 0.8761, 0.3777, 0.9824], ["O", 0.1517, 0.27, 0.5722], ["Ca", 0.6716, 0.6963, 0.6948], ["O", 0.7269, 0.6154, 0.561], ["O", 0.9385, 0.9175, 0.8953], ["O", 0.4361, 0.4099, 0.8837], ["O", 0.0476, 0.8674, 0.7786], ["O", 0.1683, 0.4593, 0.5233], ["Ca", 0.3466, 0.5956, 0.8625], ["O", 0.093, 0.3946, 0.8877], ["O", 0.6285, 0.6198, 0.4214], ["O", 0.8295, 0.0802, 0.7821], ["O", 0.4723, 0.3057, 0.9628], ["O", 0.6094, 0.3696, 0.5235], ["O", 0.489, 0.0281, 0.6164], ["O", 0.4741, 0.4638, 0.4486], ["O", 0.3652, 0.9868, 0.6831], ["O", 0.6312, 0.5921, 0.8886], ["Ca", 0.8534, 0.9246, 0.7374], ["O", 0.7624, 0.7648, 0.9207], ["O", 0.8141, 0.3063, 0.6982], ["Ca", 0.5086, 0.4329, 0.7633], ["O", 0.3816, 0.7963, 0.867], ["O", 0.7248, 0.2755, 0.8796], ["O", 0.3474, 0.0449, 0.77], ["O", 0.2845, 0.6649, 0.6365], ["O", 0.004, 0.2442, 0.6487], ["O", 0.6, 0.2715, 0.7967], ["O", 0.5429, 0.1527, 0.6839], ["Ca", 0.1848, 0.351, 0.6414], ["Si", 0.6542, 0.652, 0.6022], ["Ca", 0.0412, 0.3319, 0.7205], ["O", 0.0707, 0.7603, 0.5794], ["Ca", 0.2635, 0.5222, 0.4662], ["O", 0.0117, 0.9588, 0.4526], ["O", 0.2767, 0.5041, 0.9528], ["O", 0.5165, 0.0262, 0.4515], ["Ca", 0.794, 0.2892, 0.7687], ["O", 0.2154, 0.729, 0.4495], ["O", 0.669, 0.894, 0.7031], ["Ca", 0.4982, 0.5098, 0.941], ["O", 0.9613, 0.7932, 0.9627], ["O", 0.9856, 0.1339, 0.5102], ["O", 0.4366, 0.5878, 0.8026], ["Si", 0.9884, 0.991, 0.5013], ["Si", 0.8022, 0.6305, 0.783], ["Si", 0.7497, 0.6154, 0.9158], ["O", 0.1213, 0.1254, 0.7209], ["Ca", 0.3522, 0.9431, 0.4915], ["Ca", 0.5408, 0.1991, 0.9072], ["Ca", 0.9536, 0.1825, 0.5769], ["Ca", 0.8568, 0.7894, 0.5678], ["Si", 0.4708, 0.7519, 0.5424], ["O", 0.8728, 0.3716, 0.4221], ["O", 0.2892, 0.7236, 0.7548], ["O", 0.3582, 0.3858, 0.72], ["Si", 0.8655, 0.8669, 0.9331], ["O", 0.5023, 0.7156, 0.9556], ["O", 0.1164, 0.4953, 0.5993], ["O", 0.3907, 0.8895, 0.9916], ["O", 0.3516, 0.8357, 0.5527], ["O", 0.1973, 0.9708, 0.6027], ["Ca", 0.0826, 0.6649, 0.6456], ["O", 0.2099, 0.9772, 0.9556], ["O", 0.7017, 0.2011, 0.4471], ["Si", 0.4344, 0.0935, 0.6563], ["O", 0.3348, 0.2005, 0.6438], ["O", 0.7179, 0.5057, 0.7822], ["O", 0.1368, 0.1326, 0.4225], ["O", 0.8237, 0.693, 0.7382], ["Ca", 0.3659, 0.085, 0.8356], ["Ca", 0.2118, 0.9215, 0.7324], ["Ca", 0.0013, 0.7351, 0.452], ["O", 0.1657, 0.0199, 0.8424], ["Ca", 0.3175, 0.189, 0.7243], ["Ca", 0.6942, 0.9353, 0.4746], ["O", 0.3393, 0.1317, 0.9012]]}, "definitions": "The barrier for holes is the channel's valence edge less the insulator's, and that for electrons is the insulator's conduction edge less the channel's. By our own rule, the glass's valence edge passes over one filled level for every 20 anions, which in oxides usually puts it 0.2 to 0.7 eV under the highest, and with nitrogen can put it further. Its conduction edge passes over up to as many empty levels that are spread over fewer than ten atoms.", "run_times": ["r²SCAN and HSE06 on the channel's crystal in our DFT code (8 atoms): 26 s on 16 vCPUs (Intel Xeon).", "melt, quench and vibrations of the glass with PET-MAD, 6 runs (110 atoms): 2,308 to 2,383 s each on 4 vCPUs (AMD EPYC).", "r²SCAN relaxation of the glass in our DFT code, 6 runs (110 atoms): 135 to 1,179 s each on 16 vCPUs (AMD EPYC, Intel Xeon).", "levels of the glass in our DFT code, once with HSE06 and twice with dielectric-dependent PBE0, 6 runs (110 atoms): 240 to 661 s each on 16 vCPUs (AMD EPYC).", "melt and quench of the insulator on the channel with PET-MAD, 10 runs (225 atoms): 544 to 1,402 s each on 16 vCPUs (AMD EPYC, Intel Xeon).", "r²SCAN relaxation of the stack in our DFT code, 10 runs (225 atoms): 125 to 581 s each on 16 vCPUs (AMD EPYC, Intel Xeon)."]}